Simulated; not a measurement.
{"formula": "Zr6RhBi2", "space_group": "P-62m", "property": "surface energy and work function", "of": {"face": "(1 0 -1 0)", "termination": "Zr, with Bi at 0.46 Å beneath it as cut"}, "method": {"name": "r²SCAN on a slab", "program": "dft", "known_error": "In our r²SCAN tests, work functions were 0.2 eV too low on average and up to 0.7 (37 faces of 16 crystals), and five elements' mean surface energies within 21% of measurement; compounds' are untested."}, "notes": ["The surface stress is rough: in our test on one face of a metal, it went from 0.8 to 1.9 N/m with the mesh and the thickness.", "The cut breaks 20.4 Zr–Bi (3.06 to 3.08 Å) and 13.6 Zr–Zr (3.39 Å) bonds per nm², for the two new faces together.", "The slab is bare and stoichiometric. A learned potential (PET-OMat) chose its cut and starting positions, from which r²SCAN relaxed it. A reconstruction may have been missed, and no other thickness was tried.", "The values leave out spin–orbit coupling."], "structure": {"cell": {"a": 7.979, "c": 3.684}, "sites": [["Zr", "3f", 0.3995, 0, 0], ["Zr", "3g", 0.7561, 0, 0.5], ["Rh", "1a", 0, 0, 0], ["Bi", "2d", "1/3", "2/3", 0.5]], "relaxed_in": "r²SCAN", "starting_structure": "a calculated one from the Open Quantum Materials Database", "slab": {"atoms": 18, "thickness_A": 13.8, "surface_cell": {"a": 3.68, "b": 7.98, "gamma": 90.0}}}, "values": {"surface_energy_J_per_m2": 1.37, "work_function_eV": 3.89, "tensile_surface_stress_averaged_over_directions_N_per_m": 0.4, "outer_atoms_move_out_from_slab_middle_A": {"Zr": -0.37}}, "ground_state": {"method": "r²SCAN", "program": "dft", "energy_above_hull_meV_per_atom": 0, "magnetic_order": "none"}, "run_times": {"this_property": ["The learned potential PET-OMat, first guess at the structure, which DFT may not use (9 atoms): 12 s on 4 vCPUs (AMD EPYC).", "The learned potential PET-OMat, screening and relaxations of candidate slabs, 3 runs (at most 112 atoms): from 30 s (1 face) to 2.3 min (9 faces) on 16 vCPUs, summing to 3.4 min.", "r²SCAN relaxation in a fixed cell, 3 runs (cell with vacuum): from 19 s (27 atoms, 25 k-points, 5 steps) to 68 s (27 atoms, 30 k-points, 6 steps) on 16 vCPUs, summing to 1.9 min.", "r²SCAN single point, 3 runs (cell with vacuum): from 22 s (18 atoms, 105 k-points) to 38 s (27 atoms, 49 k-points) on 16 vCPUs, summing to 93 s.", "r²SCAN single point, 3 runs (9 atoms): from 66 s (882 k-points) to 3.4 min (1,050 k-points) on 4 vCPUs (Intel Xeon), summing to 7.8 min.", "Together these used 2.4 vCPU-hours.", "These runs were for 3 cuts of its faces together."]}}